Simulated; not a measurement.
{"formula": "C14H18F2N6O6", "space_group": "P-1", "property": "relaxed structure and formation energy", "method": {"name": "r²SCAN+rVV10", "program": "dft", "known_error": "On molecular and organic crystals with hydrogen in our tests, none with a Hubbard U, it put 14 formation energies 0.1 eV per atom below their measured enthalpies, and made volumes 5% too small, on average. Its competing phases and elements may have used any of our builds. Put on one zero, their energies agreed within 0.13 meV per atom in nine of ten, but about one magnetic run in fifty ended in another state."}, "notes": ["The hull is built from a list of measured and predicted phases of these elements, in the same method. Most of those were relaxed by a learned potential and then loosely by DFT, which in a few left the potential's cell as it was.", "The formation energy leaves out zero-point energy, which matters with so much hydrogen, and in our tests those of compounds rich in N–H bonds lay 0.06 to 0.19 eV per atom below their measured enthalpies.", "The cohesive energy is relative to free atoms, and not to free molecules.", "An organic compound can lie far above the hull and still keep, since its bonds change only over high barriers.", "The groups are judged by their atoms' distances, and leave out bonds to metals.", "A label such as C1 counts that element's sites, in the structure's order.", "The formation energy is relative to graphite, H₂ molecules, O₂ molecules, N₂ molecules and F₂ molecules.", "Our list of phases has no other structure of this formula, so none was compared.", "In a crystal of molecules, the gap in r²SCAN+rVV10 was typically 35 to 45% narrower than by G₀W₀ in our tests."], "values": {"formation_energy_eV_per_atom": -0.489, "energy_above_hull_meV_per_atom": 184, "cohesive_energy_eV_per_atom": 4.78, "band_gap_eV": 3.66, "gap_is_direct": false, "least_direct_gap_eV": 3.69, "density_g_per_cm3": 1.67, "volume_Å3_per_atom": 8.72, "magnetic_order": "none", "covalent_groups_of_non_metals_per_formula_unit": {"C4H4FN3O": 2, "C6H10O4": 1}, "dimensions_of_bonding": 0, "is_polar": false, "nearest_neighbours_Å": {"H–N": 1.01, "H–O": 1.01, "C–H": 1.08, "C–O": 1.22, "C–N": 1.32, "C–C": 1.35, "C–F": 1.35}, "neighbours": {"C1": "2 C at 1.35 and 1.42 Å and 1 F at 1.35 Å", "C2": "2 O at 1.22 and 1.33 Å (123° apart) and 1 C at 1.50 Å", "C3": "1 O at 1.26 Å and 2 N at 1.34 and 1.37 Å", "C4": "2 N at 1.32 and 1.34 Å and 1 C at 1.42 Å", "C5 and C7": "2 H at 1.09 to 1.10 Å (107 to 108° apart) and 2 C at 1.50 to 1.53 Å (C–C–C 111 to 113°)", "C6": "1 H at 1.08 Å, 1 C at 1.35 Å and 1 N at 1.35 Å (C–C–N 118°)", "H1": "1 O at 1.01 Å, facing 1 O at 1.59 Å (O–H···O 171°)", "H2, H3, H4, H5 and H9": "1 C at 1.08 to 1.10 Å", "H6": "1 N at 1.03 Å, facing 1 N at 1.92 Å (N–H···N 176°)", "H7": "1 N at 1.04 Å, facing 1 O at 1.75 Å (N–H···O 176°)", "H8": "1 N at 1.01 Å, facing 1 O at 2.13 Å (N–H···O 124°)", "O1": "1 H at 1.01 Å and 1 C at 1.33 Å", "O2 and O3": "1 C at 1.22 to 1.26 Å", "N1": "2 C at 1.34 Å (120° apart)", "N2": "1 H at 1.04 Å and 2 C at 1.35 and 1.37 Å (C–N–C 122°)", "N3": "2 H at 1.01 and 1.03 Å (117° apart) and 1 C at 1.32 Å", "F": "1 C at 1.35 Å"}, "lowest_mixture_of_other_formulas": [{"formula": "NH4HCO3", "space_group": "Pccn", "share_of_atoms": 0.435, "formation_energy_eV_per_atom": -0.965, "structure_is_from": "the Materials Project"}, {"formula": "NH4F", "space_group": "P-43m", "share_of_atoms": 0.261, "formation_energy_eV_per_atom": -0.962, "structure_is_from": "our own calculations"}, {"formula": "C", "share_of_atoms": 0.261}, {"formula": "N2", "space_group": "P4_2/mnm", "share_of_atoms": 0.043, "formation_energy_eV_per_atom": -0.047, "structure_is_from": "the Materials Project"}], "energy_above_that_mixture_meV_per_atom": 184}, "measured": ["Measured at 100 K: a = 5.274 Å, b = 6.665 Å, c = 12.844 Å, α = 86.41°, β = 80.76° and γ = 71.97° (Crystal Growth & Design, 2014; COD 4511825). The relaxed volume is 5.3% smaller. In the measured cell, the relaxed fractional coordinates put every atom but H within 0.23 Å of its measured place, and every H within 0.66 Å. A measured place of H is often rough, above all where it was found with X-rays, which hardly see H and put it too near the atom that it is bonded to.", "Measured: volume 9.21 Å³/atom (100 K, diffraction)."], "structure": {"cell": {"a": 5.125, "b": 6.499, "c": 12.672, "alpha": 86.97, "beta": 81.31, "gamma": 74.12}, "sites": [["C", "2i", -0.0028, 0.2786, 0.2797], ["C", "2i", 0.0099, 0.7837, 0.1595], ["C", "2i", 0.1131, 0.1933, 0.4823], ["C", "2i", 0.1951, 0.6302, 0.6311], ["C", "2i", 0.2176, 0.7471, 0.0604], ["C", "2i", 0.2418, 0.1457, 0.2944], ["C", "2i", 0.3781, 0.5119, 0.0439], ["H", "2i", -0.0083, 0.7682, 0.3152], ["H", "2i", 0.1138, 0.8098, -0.0081], ["H", "2i", 0.3631, 0.8397, 0.0683], ["H", "2i", 0.2433, 0.4201, 0.0233], ["H", "2i", 0.3994, 0.0684, 0.231], ["H", "2i", 0.4202, 0.5663, 0.4177], ["H", "2i", 0.4858, 0.0052, 0.4089], ["H", "2i", 0.48, 0.453, 0.7195], ["H", "2i", 0.5497, 0.5573, 0.8818], ["O", "2i", 0.1253, 0.7253, 0.2475], ["O", "2i", 0.1848, 0.149, 0.5737], ["O", "2i", 0.236, 0.1395, 0.8389], ["N", "2i", 0.1332, 0.6775, 0.532], ["N", "2i", 0.2967, 0.1029, 0.3958], ["N", "2i", 0.4357, 0.4996, 0.6456], ["F", "2i", 0.0726, 0.6715, 0.8188]], "relaxed_in": "r²SCAN+rVV10", "before_relaxation": {"source": "a measured one from the Crystallography Open Database", "space_group": "P-1", "cell": {"a": 5.274, "b": 6.665, "c": 12.844, "alpha": 86.41, "beta": 80.76, "gamma": 71.97}, "sites": [["C", "2i", 0.0037, 0.2768, 0.2823], ["C", "2i", 0.0115, 0.7853, 0.1611], ["C", "2i", 0.1131, 0.193, 0.4831], ["C", "2i", 0.1912, 0.632, 0.6295], ["C", "2i", 0.2046, 0.7343, 0.0601], ["C", "2i", 0.2453, 0.1465, 0.2969], ["C", "2i", 0.406, 0.5247, 0.0505], ["H", "2i", 0.0155, 0.7646, 0.3066], ["H", "2i", 0.0993, 0.7517, 0.0029], ["H", "2i", 0.3003, 0.8387, 0.0491], ["H", "2i", 0.3107, 0.4201, 0.0622], ["H", "2i", 0.3735, 0.086, 0.2399], ["H", "2i", 0.4511, 0.5507, 0.409], ["H", "2i", 0.4527, 0.0208, 0.4075], ["H", "2i", 0.4693, 0.4743, 0.7072], ["H", "2i", 0.4869, 0.4923, 0.893], ["O", "2i", 0.1305, 0.7247, 0.246], ["O", "2i", 0.18, 0.1485, 0.5736], ["O", "2i", 0.2264, 0.1251, 0.8347], ["N", "2i", 0.1331, 0.6768, 0.5314], ["N", "2i", 0.2981, 0.1051, 0.3972], ["N", "2i", 0.4312, 0.5035, 0.6443], ["F", "2i", 0.0642, 0.6746, 0.8156]]}}, "notes_on_the_results": {"notes": ["DFT reaches this structure both by itself and after a learned potential has taken the relaxation's first steps. No distortion of lower symmetry was looked for, except any that an order of spins or orbitals brings, so the crystal may be unstable against one.", "Its volume ends 5% smaller than in the measured structure from which it began. The calculation leaves out thermal and zero-point expansion.", "The strongest bonds, judged by their lengths, form separate C₆H₁₀O₄ and C₄H₄ON₃F groups, and the shortest contact between those is H–O at 1.59 Å. Between atoms other than H it is O–O at 2.59 Å.", "The NH₄F in the mixture lies 11 meV per atom below a measured form, which is in space group P6_3mc (COD 2107259).", "No moments survive from a start with parallel spins.", "The band gap is indirect, from a point near k = (0.1, −0.13, 0.17) to Γ. At their nearest, the two edges' k-points lie 0.21 Å⁻¹ apart. The least direct gap lies at a point near k = (0.02, 0.08, −0.18). Here k is in the reciprocal axes of the conventional cell."]}, "run_times": {"relaxation_and_ground_state": ["The learned potential PET-MAD, first guess at the structure, which DFT may not use (46 atoms): 54 s on 4 vCPUs (AMD EPYC).", "r²SCAN+rVV10 single point, 2 runs (46 atoms, 24 k-points, spin-polarised): 11 to 13 s each on 16 vCPUs (AMD EPYC).", "r²SCAN+rVV10 relaxation, 5 runs (46 atoms): from 6 s (24 k-points, 2 steps) to 39 s (24 k-points, 17 steps) on 16 vCPUs (AMD EPYC), summing to 1.7 min.", "r²SCAN+rVV10 single point with band energies, 3 runs (46 atoms, 24 k-points): from 10 s (bands at 15 k-points) to 22 s (bands at 108 k-points) on 16 vCPUs (AMD EPYC), summing to 43 s.", "Together these used 48 vCPU-minutes."]}}